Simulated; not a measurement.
{"guest": "Sn", "face": "CoSi(100)", "about": "Sn in place of Co, from the face inwards. That bears on whether it gathers at the face of a growing film of CoSi, or is buried in it. The face was cut from the crystal with a = 4.42 Å, with Co and Si outermost. In r²SCAN+rVV10 a thinner clean slab has a lower magnetic state, which isn't used.", "method": "Plane-wave PAW DFT in VASP 6.6.1, with its usual datasets at 450 eV. rev-vdW-DF2 made the structures, from the proposals of the learned potential PET-MAD. RPBE, BEEF-vdW and r²SCAN+rVV10 are single points on those, with all lengths scaled to each one's own lattice. The face is an ideal one, in a small cell with no other defect, and energies are electronic unless they say otherwise. The slab is Co40Si40, 9.7 Å thick with its lowest 24 atoms held, in a cell of 0.78 nm² by 23.3 Å. Its k-mesh is 3×3 for structures and 4×4 shifted for energies, which are extrapolated from a Gaussian smearing of 0.2 eV, and have a dipole correction. The slab's runs have no spin, and each state was tested for a magnet from one start in rev-vdW-DF2. Against rev-vdW-DF2's, lengths are +0.9% in RPBE, +0.3% in BEEF-vdW, -0.9% in r²SCAN+rVV10. The guest is counted from solid α-Sn, and the atom that it replaces from ferromagnetic solid Co, which needn't be in equilibrium with this compound.", "search": "One Co atom was replaced in each of 4 of its planes. At each site, PET-MAD relaxed 32 starts up to 1.5 Å off the site, and DFT the lowest one or two that stayed within 2.4 Å of it and left the other atoms on theirs. Any structure in which whole planes of the film had slid was set aside, even if lower, since these values are for the unfaulted film. The guest may be lower between the atoms, on top of the face, or where a neighbour has filled the site, none of which is sought here, and nor is any barrier.", "known_errors": ["Our check against measurements, mostly quoted ones, had only lone atoms in pure metals, with no halogen and only two on a lattice site. It added the interstitials' zero-point energies. For the deepest H's energy against the enthalpy of solution in the bulk, in 14 cases (H), rev-vdW-DF2 was off by a mean 0.11 eV (24% of their mean size), and by 21% in the changes between them, which met our mark. The first figure is 42% in RPBE, 52% in BEEF-vdW and 23% in r²SCAN+rVV10. For the face's state against the deepest, beside the enthalpy of segregation, in 15 cases (C, S, Si and H), rev-vdW-DF2 was off by a mean 0.29 eV (23% of their mean size), and by 56% in the changes between them, which missed our mark. The first figure is 25% in RPBE, 25% in BEEF-vdW and 30% in r²SCAN+rVV10. Those on a lattice site were off by 0.70 eV (50%) and 0.75 eV (79%), against measurements that we had marked beforehand as weak.", "In random samples, the differences between a case's states and tops moved by a mean 0.01 eV (1% of their mean size) and at most 0.10 eV, in 174 cases, with two more k-points each way in rev-vdW-DF2. Lone atoms' formation energies then moved by a mean 0.01 eV (1% of their mean size) and at most 0.14 eV, in 171 cases. The Bader charges' grid wasn't tested.", "Our DFT code, a second code with its own datasets, differed on the energies between states and tops by a mean 0.02 eV (1% of their mean size) and at most 0.14 eV, in 122 cases, and in r²SCAN+rVV10 by a mean 0.02 eV (1% of their mean size) and at most 0.15 eV, in 122 cases. It didn't repeat the formation energies.", "On lattice sites, a larger slab moved those differences in rev-vdW-DF2 by a mean 0.11 eV (13% of their mean size) and at most 0.53 eV, in 18 cases, and the formation energies by a mean 0.09 eV (5% of their mean size) and at most 0.59 eV, in 20 cases.", "Between the atoms, a larger slab moved those differences in rev-vdW-DF2 by a mean 0.08 eV (4% of their mean size) and at most 0.37 eV, in 9 cases, and the formation energies by a mean 0.05 eV (4% of their mean size) and at most 0.20 eV, in 9 cases.", "With three times the starts, on the same potential, 1 of 119 states and 1 of 15 tops were new or over 0.05 eV lower."], "sites": [{"site_under_the_outermost_atoms_Å": 0.1, "the_guest_lies": "beside or over the vacancy, rather than in it", "formation_energy_eV": {"rev-vdW-DF2": 0.23, "RPBE": 0.39, "BEEF-vdW": 0.3, "r²SCAN+rVV10": 0.22, "range": "0.17 eV, 60% of their mean size", "signs": "agree"}, "energy_over_that_at_4.3_Å_eV": {"rev-vdW-DF2": -4.52, "RPBE": -4.34, "BEEF-vdW": -4.5, "r²SCAN+rVV10": -4.77, "range": "0.43 eV, 9% of their mean size", "signs": "agree"}, "in_rev-vdW-DF2": {"move_off_the_site_Å": 1.2, "height_over_the_clean_face's_outermost_atoms_Å": 1.1, "nearest_neighbours_Å": {"Si": [2.69, 2.8, 2.91, 3.1], "Co": [3.0, 3.15]}, "bader_charge_e": 0.36, "largest_move_of_a_film_atom_Å": 0.17, "it_and_its_neighbours_Å": "Sn 0.00 0.00 1.10; Si -1.95 -0.15 -0.74; Si 1.21 2.28 0.01; Si 1.18 -2.42 0.01; Co -1.01 2.08 -0.82; Si 2.54 -0.12 -0.67; Co -0.99 -2.26 -0.85"}}, {"site_under_the_outermost_atoms_Å": 0.9, "the_guest_lies": "beside or over the vacancy, rather than in it", "formation_energy_eV": {"rev-vdW-DF2": 0.4, "RPBE": 0.52, "BEEF-vdW": 0.53, "r²SCAN+rVV10": 0.3, "range": "0.23 eV, 53% of their mean size", "signs": "agree"}, "energy_over_that_at_4.3_Å_eV": {"rev-vdW-DF2": -4.35, "RPBE": -4.21, "BEEF-vdW": -4.27, "r²SCAN+rVV10": -4.69, "range": "0.48 eV, 11% of their mean size", "signs": "agree"}, "in_rev-vdW-DF2": {"move_off_the_site_Å": 2.25, "height_over_the_clean_face's_outermost_atoms_Å": 1.39, "nearest_neighbours_Å": {"Si": [2.65, 2.8, 3.12, 3.18], "Co": [2.82, 2.86]}, "bader_charge_e": 0.33, "largest_move_of_a_film_atom_Å": 0.17, "it_and_its_neighbours_Å": "Sn 0.00 0.00 1.39; Si 2.19 0.04 -0.11; Si -2.48 -0.01 0.08; Co 1.22 -2.11 -0.04; Co 1.22 2.16 -0.04; Si -0.96 -2.23 -0.57; Si -0.91 2.19 -0.73"}}, {"site_under_the_outermost_atoms_Å": 3.0, "the_guest_lies": "in the site", "formation_energy_eV": {"rev-vdW-DF2": 3.94, "RPBE": 3.99, "BEEF-vdW": 4.09, "r²SCAN+rVV10": 4.13, "range": "0.19 eV, 5% of their mean size", "signs": "agree"}, "energy_over_that_at_4.3_Å_eV": {"rev-vdW-DF2": -0.8, "RPBE": -0.74, "BEEF-vdW": -0.71, "r²SCAN+rVV10": -0.86, "range": "0.15 eV, 19% of their mean size", "signs": "agree"}, "in_rev-vdW-DF2": {"move_off_the_site_Å": 0.29, "height_over_the_clean_face's_outermost_atoms_Å": -2.78, "nearest_neighbours_Å": {"Co": [2.53, 2.56, 2.65, 2.67, 2.79, 2.9], "Si": [2.6, 2.61, 2.64, 2.66, 2.69, 2.69, 2.9]}, "bader_charge_e": 0.46, "largest_move_of_a_film_atom_Å": 0.63, "it_and_its_neighbours_Å": "Sn 0.00 0.00 -2.78; Co 0.90 -1.32 -0.82; Co -1.27 2.11 -2.10; Si 0.98 2.41 -2.92; Si -2.49 0.07 -2.01; Si 0.91 -2.48 -2.87; Co -1.30 -2.22 -2.15; Si -1.45 -1.49 -4.43; Co 2.09 0.82 -4.23; Si 0.02 0.79 -5.35; Si 2.55 -0.04 -1.91; Co -2.20 0.79 -4.31; Co 0.84 -1.39 -5.18; Si 0.00 0.93 -0.03"}}, {"site_under_the_outermost_atoms_Å": 4.3, "the_guest_lies": "in the site", "formation_energy_eV": {"rev-vdW-DF2": 4.74, "RPBE": 4.73, "BEEF-vdW": 4.8, "r²SCAN+rVV10": 4.99, "range": "0.26 eV, 5% of their mean size", "signs": "agree"}, "in_rev-vdW-DF2": {"move_off_the_site_Å": 0.08, "height_over_the_clean_face's_outermost_atoms_Å": -4.27, "nearest_neighbours_Å": {"Si": [2.57, 2.59, 2.6, 2.64, 2.67, 2.68, 2.69], "Co": [2.59, 2.61, 2.67, 2.68, 2.68, 2.69]}, "bader_charge_e": 0.41, "largest_move_of_a_film_atom_Å": 0.39, "it_and_its_neighbours_Å": "Sn 0.00 0.00 -4.27; Si -1.45 1.48 -2.75; Si -2.40 -0.06 -5.23; Co 2.12 -0.89 -3.07; Si 0.93 2.42 -4.37; Co -1.22 -2.11 -5.20; Si 0.13 -0.89 -1.79; Si 1.00 -2.47 -4.33; Co 0.92 1.25 -6.44; Si 2.47 -0.03 -5.29; Co -2.20 -0.84 -2.98; Co 0.87 1.34 -2.12; Si 0.03 -0.96 -6.78; Co -1.29 2.18 -5.18"}}], "doubts": ["Some of these results are doubtful; see the notes after them."], "notes_on_the_results": {"doubts": ["The clean slab may be a magnet, as its test with spin gave no usable energy.", "The state at 0.1 Å isn't the lowest that was found. A structure with the guest over 2.4 Å from the site lies 0.07 eV lower, in rev-vdW-DF2 on the structures' mesh, and such structures weren't sought for themselves.", "The state at 3.0 Å isn't the lowest that was found. A structure with one of the film's atoms moved by over 1.5 Å lies 1.97 eV lower, in rev-vdW-DF2 on the structures' mesh, and such structures weren't sought for themselves."]}, "run_times": ["rev-vdW-DF2 single points on a crystal at several volumes in VASP, 3 runs (2 to 8 atoms): 432 to 525 s each on 16 vCPUs (AMD EPYC).", "RPBE single points on a crystal at several volumes in VASP, 3 runs (2 to 8 atoms): 39 to 93 s each on 16 vCPUs (AMD EPYC, Intel Xeon).", "BEEF-vdW single points on a crystal at several volumes in VASP, 3 runs (2 to 8 atoms): 399 to 598 s each on 16 vCPUs (AMD EPYC, Intel Xeon).", "r²SCAN+rVV10 single points on a crystal at several volumes in VASP, 3 runs (2 to 8 atoms): 214 to 354 s each on 16 vCPUs (AMD EPYC).", "a search with the learned potential PET-MAD, 5 runs (80 atoms): 70 to 122 s each on 16 vCPUs (AMD EPYC, Intel Xeon).", "rev-vdW-DF2 relaxation of a slab in VASP, with the learned potential PET-MAD choosing the steps, 10 runs (80 atoms): 780 to 1,973 s each on 16 vCPUs (AMD EPYC, Intel Xeon).", "rev-vdW-DF2 single point on a slab in VASP, with Bader's charges by critic2, 6 runs (80 atoms): 523 to 1,326 s each on 16 vCPUs (AMD EPYC, Intel Xeon).", "RPBE, BEEF-vdW and r²SCAN+rVV10 single points on a slab in VASP, 5 runs (80 atoms): 2,099 to 8,429 s each on 16 vCPUs (AMD EPYC, Intel Xeon).", "rev-vdW-DF2 test for spin in VASP, 5 runs (80 atoms): 2,964 to 17,506 s each on 16 vCPUs (AMD EPYC)."]}